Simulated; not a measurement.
{"formula": "CdAu2F8", "space_group": "P4/mcc", "property": "band gap under pressure", "method": {"name": "r²SCAN, from cells of slightly less and more volume with the shape and atoms relaxed, at 0 K", "program": "dft", "known_error": "In our tests of r²SCAN on nine mostly stiff crystals without moments, the gap's dE/d ln V was on average 1.0 eV from the measured one and its dE/dP 7 meV per GPa, though a soft crystal's error per GPa can be many times that."}, "notes": ["The slopes leave out spin–orbit coupling, which can change them.", "The remaining notes are on the crystal's structure and ground state.", "In our tests on compounds of Rh, Ir, Pd, Pt or Au with oxygen or a halogen, the gap in r²SCAN was typically 30 to 50% narrower than HSE06's, which may itself be too wide.", "With spin–orbit coupling a gap in r²SCAN is usually too narrow, so it needn't be nearer the real one than the gap without."], "caution": "Some of these results are doubtful; see the notes after them.", "structure": {"cell": {"a": 5.755, "c": 10.317}, "sites": [["Cd", "2a", 0, 0, 0.25], ["Au", "4e", 0, 0.5, 0], ["F", "16n", 0.1468, 0.3073, 0.1302]], "relaxed_in": "r²SCAN", "starting_structure": "a measured one from the Crystallography Open Database"}, "values": {"gap_slope_with_pressure_meV_per_GPa": 2.7, "gap_slope_with_log_volume_eV": -0.07, "least_direct_gap_slope_with_log_volume_eV": -0.07, "hydrostatic_bulk_modulus_GPa": 24.3}, "ground_state": {"method": "r²SCAN", "program": "dft", "energy_above_hull_meV_per_atom": 0, "band_gap_eV": 2.35, "band_gap_with_spin_orbit_eV": 2.25, "magnetic_order": "none"}, "notes_on_the_results": {"notes": ["With 2% less and more volume (steps of 0.02 in ln V), and the shape and atoms relaxed, the pressure changes by +0.51 and −0.46 GPa, which is a bulk modulus of 24.3 GPa. Each 1% of volume changes a by 0.47% and c by 0.06%.", "The r²SCAN gap changes by 0 meV when squeezed and by −3 meV when stretched, so dE/d ln V is −0.07 eV and dE/dP is 2.7 meV per GPa. The two sides differ, so that slope is rough.", "The gap stays direct, so the least direct gap has nearly the same slope.", "A slope of under 1 eV in the volume is within the method's error, so even its sign is unsure.", "The remaining notes are on the crystal's structure and ground state.", "Learned potentials relaxed some other structures of this formula and put them higher, and DFT didn't calculate them, so one may still be lower."]}, "run_times": {"this_property": ["r²SCAN relaxation in a fixed cell, 5 runs (22 atoms, 128 k-points): from 12 s (2 steps) to 20 s (4 steps) on 16 vCPUs (AMD EPYC), summing to 77 s.", "r²SCAN single point with band energies, 3 runs (22 atoms, 36 k-points, bands at 46 k-points): 10 to 11 s each on 16 vCPUs (AMD EPYC), summing to 31 s.", "Together these used 29 vCPU-minutes."]}}